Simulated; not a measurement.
{"formula": "Ag2ZrF6", "space_group": "P4_2/mnm", "property": "point defect", "of": {"defect": "F vacancy", "site": ["F", "4f", 0.2686, 0.2686, 0]}, "method": {"name": "r²SCAN supercell at one k-point, searched from several starting structures in PBEsol, corrected for its size, and set against HSE06's band edges", "program": "VASP 6.6.1, with our DFT code for the band edges and the permittivity, and pydefect 0.10.1 for the correction", "known_error": "Seven anion vacancies' levels were 0.6 eV from measured ones on average; formation energies were 0.5 eV off for Schottky and Frenkel pairs, nearly all in halides, and a like calculation of neutral oxygen vacancies was 0.8 eV off."}, "notes": ["Only the nearest neighbours are listed, so longer bonds may be left out.", "The remaining notes are on the crystal's structure and ground state.", "r²SCAN puts Cu's and Ag's filled d levels too high, so such a compound's gap is typically 1 to 2 eV too narrow, and can close."], "caution": "Some of these results are doubtful; see the notes after them.", "structure": {"cell": {"a": 5.303, "c": 10.72}, "sites": [["Ag", "4e", 0, 0, 0.337], ["Zr", "2a", 0, 0, 0], ["F", "4f", 0.2686, 0.2686, 0], ["F", "8j", 0.3159, 0.3159, 0.3622]], "relaxed_in": "r²SCAN", "starting_structure": "a calculated one from the Alexandria database"}, "values": {"stable_charges": null, "transition_levels": null, "formation_energy_with_fermi_level_at_valence_band_top_eV": null, "formation_energy_with_fermi_level_in_mid_gap_eV": null}, "ground_state": {"method": "r²SCAN", "program": "our DFT code", "energy_above_hull_meV_per_atom": 53, "magnetic_order": "none"}, "notes_on_the_results": {"notes": ["Charges from +1 to −3 were calculated, in a supercell of 72 atoms whose images lie 10.6 Å apart. There, at one mean-value k-point, away from Γ, VASP relaxed 15 defect structures with PBEsol, and then, with r²SCAN, the best at each charge that the defect held. A relaxation stops, often at its first step in the second functional, once it is predicted to gain under 4 meV more in the first or 8 meV in the second, and that gain is counted. One that runs out of steps may have up to 50 meV left. The size correction (after Kumagai and Oba) uses a static permittivity of 7.0 to 8.4 by axis. Of two sites it is on the one that is lowest at a charge of +1, by 0.06 eV in PBEsol. Its other charges were started only there, and on another site its levels may differ.", "The band edges are HSE06's, by our DFT code, 4.4 eV apart. Aligned by the mean electrostatic potential, HSE06's valence-band top lies 1.07 eV below r²SCAN's, and its conduction-band bottom 0.58 eV above r²SCAN's, whose gap is 2.74 eV with the supercell's settings. Unless it is said below, a deep level stays put while those edges move, so its depth changes by that edge's shift.", "The defect's levels aren't settled, since at a charge of −3 a run didn't finish or didn't settle.", "The study goes on without counting those runs of the defect, so none of the numbers below is settled. That leaves no calculated state at a charge of −3, though one there may be stable. It may lie far lower, so any formation energy below may be far too high, and any charge beyond those that were calculated is a guess. As the Fermi level rises through the gap, the defect's charge goes from +1 to −1, then −2. (+1/−1) lies 2.83 eV above the valence-band top and 1.56 eV below the conduction-band bottom. It takes more than one electron at once, but there the charge 0 lies 0.08 eV higher, so near that a negative U isn't shown. (−1/−2) lies 4.32 eV above the valence-band top and 0.08 eV below the conduction-band bottom. A missing state could only deepen the donor level.", "At a charge of +1, its nearest Zr (at first 2.01 Å away) moves about 0.4 Å outwards. At a charge of −1, one Ag atom nearby moves 1.3 Å towards the site, and then has 3 F at 2.50 to 2.69 Å, 1 Ag at 2.62 Å and 1 Zr at 3.05 Å, while one other Ag atom moves 1.3 Å towards the site. At a charge of −2, with one unpaired electron and 73% of the atoms' spin on one Zr and four Ag, one Ag atom nearby moves 1.6 Å towards the site, and then has 3 F at 2.60 to 2.78 Å, 2 Ag at 2.65 to 2.76 Å and 1 Zr at 3.00 Å, while one other Ag atom moves 1.6 Å towards the site.", "Formation energy, not settled: 2.47 eV with the Fermi level in mid-gap (0.27 eV at the valence-band top and 1.46 eV at the conduction-band bottom), under the conditions of growth that favour the defect most, with a chemical potential, counted from the element at 0 K, of −2.01 eV for F, in equilibrium with solid AgF from our own calculations and solid Ag₅F₄ from our own calculations. Under the conditions that favour it least, it costs 0.28 eV more. These energies put the crystal 48 meV per atom above its competing phases of other formulas, so it is taken as level with them, which narrows the chemical potentials' range or fixes them.", "At a charge of −1 the defect can capture a hole from the valence-band top, which frees 2.75 eV. Its luminescence isn't settled, since its levels aren't, so these numbers are only for information. The atoms then move, by 11.5 amu^½ Å in mass-weighted distance, and give 1.24 eV to phonons, so the emission peaks at 1.52 eV. Of that relaxation, 0.48 eV is the correction for the cell's size, mostly for the ions' polarisation beyond it. The motion and its forces are only those within the cell. By the forces that set off that motion, the phonons' mean energy is 29 meV, and so the Huang–Rhys factor is 42. That makes the band 0.45 eV wide at half its height in the cold, and 0.63 eV at 300 K. The two states' parabolas cross 0.47 eV up, which is the classical barrier to capture without light. Any error in HSE06's gap passes into these energies. This capture is at the level (0/−1), 2.75 eV above the valence-band top and 1.64 eV below the conduction-band bottom. That isn't among the levels above, since the state at a charge of 0 misses being stable by 0.08 eV where it comes nearest. In that state, with one unpaired electron and 61% of the atoms' spin on two Ag, its nearest Zr (at first 2.01 Å away) moves by under 0.05 Å on average.", "At a charge of −3 at least one starting structure didn't settle, or rearranged the whole cell, and is left out. That near the conduction-band bottom, and at so high a charge, (−1/−2) may not lie in the gap at all, given the error of the correction for the cell's size. At a charge of −2 the defect has more electrons than its kind usually holds. The extra electrons may be trapped on the host's atoms beside it, and no run shows whether they would be lower if trapped far away.", "The remaining notes are on the crystal's structure and ground state.", "The crystal lies 53 meV per atom above another structure of this formula, one built by analogy with a form of K₂ZrF₆, in space group C2/c."]}, "run_times": {"this_property": ["Our DFT code, r²SCAN single point (18 atoms, 36 k-points): 8 s on 4 vCPUs (AMD EPYC).", "Our DFT code, HSE06 single point (18 atoms, 75 k-points): 50 s on 16 vCPUs (AMD EPYC).", "Our DFT code, r²SCAN single point with band energies (18 atoms, 64 k-points, bands at 4 k-points): 9 s on 4 vCPUs (AMD EPYC).", "Our DFT code, r²SCAN DFPT Γ-point phonons, permittivity and Born charges with their ground state (18 atoms, 75 k-points, further k-points of its own for the field's response): 63 s on 16 vCPUs (Intel Xeon).", "pydefect, finite-size charge corrections, 16 runs: 2 to 4 s each on 4 vCPUs, summing to 43 s.", "Its runs, timed or not, include those on the perfect crystal, and any on an element, but not those behind its hull of competing phases."]}}